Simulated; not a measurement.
{"material": "In(101) on GaN(11−20) (wurtzite structure)", "family": "metal films on covalent crystals", "design": {"metal": "In(101)", "substrate": "GaN(11-20)"}, "interface": "In(101) on GaN(11−20) (wurtzite structure)", "metal_structure": "body-centred tetragonal", "model": "A clean film on a clean face, at 0 K. It is strained to a common cell with at least six of its atoms to a layer, and never to a smaller one or a multiple of that, even where the two lattices match, so it usually meets the face at many different sites. The work of adhesion is the work to part them, or twice the metal's surface energy if that is less. The contact angle follows from it by the Young–Dupré equation.", "method": "r²SCAN+rVV10 with PAW at 450 eV, in the DFT code. The learned potential PET-MAD searched for the face's reconstruction and the film's placing, and DFT relaxed the lowest that it found, with the ceramic's lower half held and the film's outer layers rigid. There is no dipole correction. Each material's crystal and surface energy, and an insulator's band edges, were calculated once beforehand, and aren't among this design's timed runs.", "check_against_measurements": {"summary": "This method failed its check. The work of adhesion was compared with published wetting, mostly read at second hand. Nearly all is of liquid drops, whose works were divided by 0.78, the median ratio of the liquids' measured tensions to the calculated surface energies. On 27 pairs, changes were 0.65 J/m² off, where 0.45 was allowed and predicting none gives 0.61, and the values were 0.7 J/m² too high on average, perhaps because the measured faces were oxidised. Changes of metal on one crystal were 0.44 off, against 0.70, and changes of crystal 0.92, against 0.36. The angle was not scored, and the height and the barrier are unchecked. Only six of the listed crystals were compared, and no film of Sb, Bi or a compound.", "properties": {}}, "caution": "Some of these results are doubtful; see the notes after them.", "work_of_adhesion_J_per_m2": 1.03, "work_to_part_J_per_m2": 1.17, "work_to_part_before_sides_relax_J_per_m2": 2.1, "work_to_part_by_PET_MAD_J_per_m2": 0.98, "given_back_as_sides_relax_J_per_m2": {"film": 0.46, "ceramic": 0.46}, "contact_angle_degrees": 0, "metal_surface_energy_J_per_m2": 0.52, "ceramic_surface_energy_mean_of_both_faces_J_per_m2": 2.18, "first_layer_above_highest_ceramic_atom_angstrom": 2.26, "first_layer_to_nearest_ceramic_atom": {"In–Ga": {"least_angstrom": 2.86, "mean_angstrom": 3.19, "film_atoms": 6, "film_atoms_near_the_least": 4, "near_means_within_angstrom": 0.35}, "In–N": {"least_angstrom": 2.24, "mean_angstrom": 2.72, "film_atoms": 6, "film_atoms_near_the_least": 4, "near_means_within_angstrom": 0.35}}, "in_the_top_angstrom_of_a_cell_of_the_bare_face": "2 N and 2 Ga", "area_angstrom2": 56.9, "film_principal_strains": [0.0359, -0.036], "angle_as_laid_between_film_shortest_in_plane_bond_and_face_shortest_repeat_degrees": 57.9, "k_mesh": [5, 3, 1], "electron_barrier_with_HSE06_edges_eV": 1.15, "ceramic_HSE06_gap_on_its_mesh_eV": 3.25, "barrier_range_over_the_middle_atoms_eV": 0.12, "barrier_definition": "The bulk's HSE06 conduction edge, lined up on the electrostatic potential at the slab's middle atoms, less the slab's r²SCAN+rVV10 Fermi level. The range is the span of those atoms' line-ups. That span is between single sites of a thin, relaxed slab, and isn't the mean's error. In 173 test designs the innermost atoms alone moved the mean by at most about 0.25 eV.", "bulk_HSE06_and_r2SCAN_edges_seconds_on_16_CPUs": 12, "structure_relaxed_by_PET_MAD": {"cell_angstrom": [[-5.501, 0.0, 0.0], [0.0, -10.345, 0.0], [0.0, 0.0, 29.918]], "elements": ["Ga", "Ga", "Ga", "Ga", "N", "N", "N", "N", "Ga", "Ga", "N", "N", "Ga", "Ga", "N", "N", "Ga", "Ga", "Ga", "Ga", "N", "N", "N", "N", "Ga", "Ga", "Ga", "Ga", "N", "N", "N", "N", "Ga", "Ga", "Ga", "Ga", "N", "N", "N", "N", "Ga", "Ga", "N", "N", "Ga", "Ga", "N", "N", "In", "In", "In", "In", "In", "In", "In", "In", "In", "In", "In", "In", "In", "In", "In", "In", "In", "In", "In", "In", "In", "In", "In", "In"], "positions_angstrom": [[-3.49, -0.123, 5.707], [-3.49, -5.296, 5.707], [-2.012, -2.71, 5.707], [-2.012, -7.882, 5.707], [-3.68, -1.934, 5.5], [-3.68, -7.106, 5.5], [-1.822, -4.52, 5.5], [-1.822, -9.693, 5.5], [-4.595, -2.586, 7.051], [-4.595, -7.758, 7.051], [-4.59, -4.531, 7.08], [-4.59, -9.704, 7.08], [-0.906, -10.345, 7.051], [-0.906, -5.172, 7.051], [-0.912, -1.944, 7.08], [-0.912, -7.117, 7.08], [-3.668, -0.008, 8.689], [-3.668, -5.181, 8.689], [-1.834, -2.595, 8.689], [-1.834, -7.767, 8.689], [-3.668, -1.957, 8.689], [-3.668, -7.13, 8.689], [-1.834, -4.544, 8.689], [-1.834, -9.716, 8.689], [-0.928, -0.005, 10.277], [-0.913, -5.179, 10.265], [-4.576, -2.586, 10.277], [-4.58, -7.768, 10.276], [-0.912, -1.955, 10.272], [-0.915, -7.129, 10.283], [-4.582, -4.539, 10.275], [-4.593, -9.718, 10.285], [-3.705, -10.343, 11.894], [-3.664, -5.182, 11.858], [-1.814, -2.577, 11.864], [-1.822, -7.767, 11.877], [-3.652, -1.946, 11.884], [-3.656, -7.128, 11.877], [-1.84, -4.531, 11.883], [-1.866, -9.712, 11.89], [-4.556, -2.612, 13.474], [-4.554, -7.751, 13.492], [-4.595, -4.534, 13.415], [-4.666, -9.684, 13.469], [-0.949, -0.02, 13.463], [-0.878, -5.204, 13.397], [-0.856, -1.942, 13.425], [-0.885, -7.115, 13.46], [-7.542, -7.795, 15.25], [-9.109, -10.27, 15.333], [-5.735, -11.784, 17.092], [-7.685, -12.792, 15.158], [-6.465, -15.181, 16.387], [-9.33, -5.398, 15.337], [-9.861, -9.2, 18.194], [-7.3, -10.411, 19.256], [-9.462, -13.041, 19.029], [-6.915, -14.616, 19.15], [-9.638, -16.453, 18.997], [-6.925, -7.455, 18.16], [-10.993, -6.966, 21.719], [-8.242, -8.691, 21.719], [-10.993, -10.415, 21.719], [-8.242, -12.139, 21.719], [-10.993, -13.863, 21.719], [-8.242, -15.588, 21.719], [-6.319, -8.858, 24.418], [-9.07, -10.582, 24.418], [-6.319, -12.307, 24.418], [-9.07, -14.031, 24.418], [-6.319, -15.755, 24.418], [-9.07, -7.134, 24.418]]}, "structure_relaxed_by_DFT": {"cell_angstrom": [[-5.501, 0.0, 0.0], [0.0, -10.345, 0.0], [0.0, 0.0, 29.918]], "elements": ["Ga", "Ga", "Ga", "Ga", "N", "N", "N", "N", "Ga", "Ga", "N", "N", "Ga", "Ga", "N", "N", "Ga", "Ga", "Ga", "Ga", "N", "N", "N", "N", "Ga", "Ga", "Ga", "Ga", "N", "N", "N", "N", "Ga", "Ga", "Ga", "Ga", "N", "N", "N", "N", "Ga", "Ga", "N", "N", "Ga", "Ga", "N", "N", "In", "In", "In", "In", "In", "In", "In", "In", "In", "In", "In", "In", "In", "In", "In", "In", "In", "In", "In", "In", "In", "In", "In", "In"], "positions_angstrom": [[-3.49, -0.123, 5.707], [-3.49, -5.296, 5.707], [-2.012, -2.71, 5.707], [-2.012, -7.882, 5.707], [-3.68, -1.934, 5.5], [-3.68, -7.106, 5.5], [-1.822, -4.52, 5.5], [-1.822, -9.693, 5.5], [-4.595, -2.586, 7.051], [-4.595, -7.758, 7.051], [-4.59, -4.531, 7.08], [-4.59, -9.704, 7.08], [-0.906, -10.345, 7.051], [-0.906, -5.172, 7.051], [-0.912, -1.944, 7.08], [-0.912, -7.117, 7.08], [-3.668, -0.008, 8.689], [-3.668, -5.181, 8.689], [-1.834, -2.595, 8.689], [-1.834, -7.767, 8.689], [-3.668, -1.957, 8.689], [-3.668, -7.13, 8.689], [-1.834, -4.544, 8.689], [-1.834, -9.716, 8.689], [-0.928, -0.004, 10.28], [-0.914, -5.177, 10.268], [-4.577, -2.586, 10.28], [-4.58, -7.767, 10.281], [-0.909, -1.951, 10.259], [-0.912, -7.125, 10.266], [-4.587, -4.535, 10.259], [-4.596, -9.715, 10.274], [-3.706, -10.341, 11.895], [-3.67, -5.177, 11.854], [-1.814, -2.572, 11.861], [-1.823, -7.761, 11.866], [-3.651, -1.942, 11.869], [-3.653, -7.122, 11.861], [-1.846, -4.523, 11.861], [-1.871, -9.706, 11.872], [-4.551, -2.609, 13.479], [-4.539, -7.734, 13.506], [-4.604, -4.531, 13.396], [-4.658, -9.674, 13.456], [-0.949, -0.004, 13.455], [-0.896, -5.191, 13.398], [-0.859, -1.927, 13.415], [-0.884, -7.111, 13.427], [-7.467, -7.81, 15.254], [-9.187, -10.219, 15.396], [-5.782, -11.909, 17.152], [-7.736, -12.736, 15.142], [-6.582, -15.185, 16.294], [-9.395, -5.452, 15.347], [-9.926, -9.164, 18.196], [-7.349, -10.428, 19.226], [-9.337, -13.058, 18.99], [-6.8, -14.667, 19.116], [-9.639, -16.402, 19.032], [-6.985, -7.439, 18.205], [-10.972, -6.983, 21.698], [-8.222, -8.708, 21.698], [-10.972, -10.432, 21.698], [-8.222, -12.156, 21.698], [-10.972, -13.88, 21.698], [-8.222, -15.605, 21.698], [-6.299, -8.875, 24.398], [-9.049, -10.599, 24.398], [-6.299, -12.324, 24.398], [-9.049, -14.048, 24.398], [-6.299, -15.772, 24.398], [-9.049, -7.151, 24.398]]}, "work_of_adhesion_is_capped": "The calculated work to part is larger than the metal's own work of cohesion, so the work of adhesion is the latter. The work to part is the interface's, and a margin of under about 0.1 J/m² doesn't settle which would break first.", "notes_on_the_results": {"warnings": ["The first layer's atoms have moved sideways against one another by 0.9 Å in rms, so that layer has turned or rearranged under the rest of the film, and the results are for that structure. In PET-MAD this placing takes 0.98 J/m² to part, against a median of 0.96 for all 16."]}, "run_times": ["search of a film's placings with PET-MAD (72 atoms): 88 s on 16 vCPUs (AMD EPYC).", "r²SCAN+rVV10 relaxation of a slab, 6 runs (24 to 72 atoms): 40 to 496 s each on 16 vCPUs (AMD EPYC, Intel Xeon).", "r²SCAN+rVV10 levels of a slab (72 atoms): 62 s on 16 vCPUs (Intel Xeon)."]}